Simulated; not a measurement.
{"formula": "MnSbSe2Br", "space_group": "Pnma", "property": "orbital make-up of the electronic states", "method": {"name": "r²SCAN+rVV10, with Löwdin's projections of the states", "program": "our DFT code", "known_error": "In our tests on 61 crystals, our DFT code and VASP agreed within 0.05 eV on a centre and 1 point on a share nine times in ten, but another choice of orbitals often changes a share by 10 to 60% of itself, and typically moves a centre by 0.1 eV, or by 0.3 for an early metal's d and 0.7 for a metal's p."}, "notes": ["Our DFT code projects the states on free atoms' orbitals, made orthogonal by Löwdin's method, and our own script averages over energy, so counts and shares are approximate.", "A shell's centre is the mean energy of the middle 80% of its filled states, over all its element's atoms, and its marks are the means around their 10% and 90% points. Its count includes its share of the bonds, so a formally empty shell has one too.", "The shares of the highest filled and the lowest empty state are means over any states that are degenerate with them. Those within 0.3 eV can differ, since a flatter band nearby can outweigh that state.", "The rest of the states lies in shells that aren't named, such as most elements' outer s, or in no orbital, as between the atoms. Most metals' empty p shells aren't projected on, so their neighbours' counts and shares take in part of that weight.", "These states are calculated without spin–orbit coupling, which would split Br 4p, Sb 5p and Se 4p.", "The remaining notes are on the crystal's structure and ground state.", "Without a U, the gap in r²SCAN+rVV10 of a compound with moments on an open d shell can be several times too narrow.", "r²SCAN+rVV10 can choose the wrong magnetic order, or give one to a crystal that really has none."], "structure": {"cell": {"a": 9.896, "b": 3.964, "c": 12.817}, "sites": [["Mn", "4c", 0.0032, 0.25, 0.2359], ["Sb", "4c", 0.3124, 0.25, 0.9621], ["Se", "4c", 0.0558, 0.25, 0.6168], ["Se", "4c", 0.2463, 0.25, 0.3219], ["Br", "4c", 0.4338, 0.25, 0.6108]], "relaxed_in": "r²SCAN+rVV10", "starting_structure": "a measured one from the Crystallography Open Database"}, "values": {"filled_shells": {"Mn 3d": {"electrons_per_atom": 5.3, "centre_eV": -2.84, "lower_mark_eV": -4.1, "upper_mark_eV": -1.0}, "Sb 5s": {"electrons_per_atom": 1.9, "centre_eV": -8.44, "lower_mark_eV": -12.7, "upper_mark_eV": -1.8}, "Sb 5p": {"electrons_per_atom": 2.5, "centre_eV": null, "lower_mark_eV": null, "upper_mark_eV": -1.5}, "Se 4p": {"electrons_per_atom": 4.6, "centre_eV": -2.84, "lower_mark_eV": -5.6, "upper_mark_eV": -0.7}, "Br 4p": {"electrons_per_atom": 5.6, "centre_eV": -2.92, "lower_mark_eV": -4.6, "upper_mark_eV": -1.3}}, "shares_within_0.3_eV_of_the_valence_band_top_percent": {"Se 4p": 55, "Mn 3d": 23, "Br 4p": 12, "Sb 5s": 4, "Sb 5p": 3, "the rest": 2}, "shares_within_0.3_eV_of_the_conduction_band_bottom_percent": {"Sb 5p": 57, "Se 4p": 17, "Mn 3d": 8, "Br 4p": 2, "Sb 5s": 1, "the rest": 15}, "shares_of_the_highest_filled_state_percent": {"Se 4p": 59, "Mn 3d": 20, "Br 4p": 12, "Sb 5s": 5, "Sb 5p": 2, "the rest": 2}, "shares_of_the_lowest_empty_state_percent": {"Sb 5p": 63, "Se 4p": 12, "Br 4p": 2, "Sb 5s": 2, "Mn 3d": 2, "the rest": 18}}, "ground_state": {"method": "r²SCAN+rVV10", "program": "our DFT code", "energy_above_hull_meV_per_atom": 0, "magnetic_order": "antiferromagnetic"}, "notes_on_the_results": {"notes": ["Part of Sb 5p lies far down, among the s bands, which pull its lower mark down to −10.9 eV, and can pull its centre too, which comes out at −4.03 eV, so neither is given as a value.", "Energies are from the valence-band top, and states are counted down to −12 eV, or −17 for Sb 5s, Sb 5p, Se 4p and Br 4p. A shell may have gaps between its marks, so its centre is a mean and needn't be a level. Weight in a distant band can pull a mark far out, and the centre too."]}, "run_times": {"this_property": ["Our DFT code, r²SCAN+rVV10 single point with density of states (40 atoms, 36 k-points, 210-point k-mesh for the density of states, spin-polarised): 5.9 min on 16 vCPUs (AMD EPYC)."]}}